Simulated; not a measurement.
{"material": "amorphous SiO₂/largely crystalline HfO₂ with an oxide layer of 50% Dy and 50% Zr, at 3.6×10¹⁴ cations/cm²", "family": "thinner and thicker dipole layers between amorphous silica and largely crystalline hafnia", "design": {"dopant": "Dy", "codopant": "Zr", "share": 50, "cations": 4}, "added_cations_1e14_per_cm2": {"Dy": 1.81, "Zr": 1.81}, "method": "Learned potentials made this structure. NEP89 quenched the two films, and PET-MAD relaxed them, and then, with every mass set to 25 u, melted the middle of the stack at 5000 K, held it at 3200 K for 4.5 ps, cooled it to 1400 K in 9 ps and then to 100 K, and relaxed it. r²SCAN in our DFT code at 500 eV (PAW, Γ point, dipole correction) then relaxed it for up to 12 steps, towards 0.12 eV/Å. Atoms tagged 0 stayed where the potentials put them, and those tagged 2 moved as one body. The undoped stacks' and crystalline oxides' values were calculated beforehand in our DFT code, with the same PAW files. A threshold shift is the vacuum step of a blank, which is the same stack with a layer of HfO₂, less this stack's. The learned potential is poor for open 4f shells, so it melted Y in place of Dy, and only the DFT relaxation tells the two apart. There Dy is trivalent, with its 4f electrons held in the core, so their levels are left out of the gap. The blank's layer has as many cations as this one. What HSE06 adds to the blank is taken from a blank with eight. No cell was tested for whether bonds still join the silica to the hafnia.", "check_against_measurements": "At this dose the method failed its check. With La, Al and Y, mean shifts from the blank were 0.165 V off, where predicting no shift gives 0.166, though the three came out in the measured order. From the stack with no layer, which wasn't the check's zero, they were 0.05 V off. The measured values were interpolated or scaled from other doses, and the other elements and quantities are unchecked at this one. Measured with Dy alone, in other stacks: about −0.25 V from a 1 nm cap, of which an unknown share reached the interface (Van Elshocht et al., Journal of Vacuum Science and Technology B 27, 209, 2009). No measured shift was compared for Zr.", "limits": "There is no silicon channel, gate metal or fixed charge, and the layer was put at the interface by hand. The potentials have no explicit long-range electrostatics. PET-MAD's energies favour large dipoles more than r²SCAN's do, so it probably exaggerates differences between layers. The slab's free faces can set its gap. The melt's height is fixed by an assumed volume for each oxide, which the added thickness mostly repeats.", "note": "This is one small glass. Its step scatters from glass to glass by 0.6 to 1.2 V, depending on the layer, so only the mean of many is a prediction. A state's shares are as our DFT code divides it among the atoms, and another division would give other shares.", "caution": "Some of these results are doubtful; see the notes after them.", "zero_of_the_shifts": "The blank only adds HfO₂ to HfO₂, which should shift nothing, yet its vacuum step lies 0.21 ± 0.05 V from that of the stack with no layer, for an unknown cause. So the zero of these shifts is unsure by about that much, and those from the blank were mostly more negative than the measured ones. This layer's mean shift is negative from the blank and positive from the stack with no layer, so the calculation doesn't show which way it moves a threshold.", "threshold_shift_of_all_cells_V": {"mean": -0.064, "standard_error": 0.065, "cells": 128, "mean_from_the_stack_with_no_layer": 0.15}, "r2SCAN": {"vacuum_step_hafnia_less_silica_eV": -0.411, "slab_gap_eV": 4.114, "highest_filled_state_shares": {"O": 0.95, "Si": 0.0, "Hf": 0.05, "Zr": 0.0, "Dy": 0.0}, "lowest_empty_state_shares": {"O": 0.32, "Si": 0.03, "Hf": 0.02, "Zr": 0.63, "Dy": 0.0}, "threshold_shift_V": -1.669, "largest_force_left_eV_per_angstrom": 1.28, "dopants": {"Dy": {"effective_coordination_number": 5.17, "oxygen_bond_angstrom": 2.264, "share_of_its_oxygens_on_Si": 0.4, "share_of_its_oxygens_on_Hf": 0.6}, "Zr": {"effective_coordination_number": 4.73, "oxygen_bond_angstrom": 2.052, "share_of_its_oxygens_on_Si": 0.67, "share_of_its_oxygens_on_Hf": 0.33}}, "Si_O_Si_bridges": 43, "oxygens_on_one_Si": 10, "O_O_bonds": 0}, "structure_from_the_learned_potentials": {"cell_angstrom": [10.5, 10.5, 28.0], "elements": "O O O O O Si O Si O O O O Si O Si O Si O Si O O O O Si O Si Si Si O Si O O O Si O Si Si O Si Si O O Si O O Si O Si O O O O O O O Si Si O O O O Si O O O O O O Si O O Si O Hf O O O O Hf Hf O O Hf O O Hf O O Hf O Hf O O O O O Hf O Hf O O O O O O O Hf O O O Hf Hf Hf O O Hf O Hf Hf O O O Hf Hf Hf O O O O O O Hf Hf Hf O O Hf O O O O O O Hf Zr O O O Dy Zr O O Dy O O", "tags": "00010111010101100110000000010110111000000010110111001100010111111011110112222121121122112121222212112222122121122112121222111122211211121111121211111111111", "positions_angstrom": [[1.98, 3.914, 7.962], [7.871, 2.614, 8.08], [5.545, 5.747, 6.584], [5.079, 8.162, 10.457], [4.013, 0.08, 6.004], [1.322, 1.774, 11.882], [6.056, 4.453, 10.681], [2.004, 4.705, 11.269], [9.98, 6.447, 5.202], [9.75, 9.664, 14.065], [4.756, 4.007, 8.351], [8.124, 0.318, 12.242], [0.583, 4.335, 8.691], [6.916, 9.853, 9.883], [4.054, 9.044, 11.367], [0.914, 9.46, 8.941], [7.845, 2.907, 6.465], [1.33, 3.382, 11.931], [1.995, 0.02, 9.496], [8.814, 4.104, 5.944], [8.344, 1.584, 5.629], [6.611, 7.559, 8.261], [1.002, 4.284, 5.548], [5.262, 9.753, 6.62], [1.362, 9.98, 6.428], [8.335, 0.04, 6.152], [10.143, 5.045, 6.042], [9.223, 0.597, 13.445], [5.351, 8.254, 5.996], [7.453, 5.695, 14.103], [7.723, 4.445, 12.908], [2.798, 0.661, 8.255], [8.39, 5.848, 10.8], [8.246, 10.264, 10.703], [2.816, 1.407, 12.51], [9.176, 7.733, 5.84], [5.084, 4.227, 6.782], [10.095, 8.07, 7.137], [2.203, 3.553, 6.374], [0.196, 9.522, 7.493], [6.27, 3.27, 6.214], [4.989, 9.603, 8.207], [4.431, 1.465, 11.946], [9.394, 0.018, 7.407], [8.987, 0.906, 9.856], [4.756, 3.77, 9.975], [2.123, 1.965, 6.069], [1.968, 7.266, 12.93], [9.066, 8.892, 10.783], [5.083, 2.318, 13.132], [6.756, 10.362, 6.491], [8.835, 9.25, 5.223], [3.277, 8.122, 12.428], [4.817, 10.374, 11.963], [10.26, 2.956, 8.864], [2.582, 0.539, 6.656], [6.294, 7.138, 6.714], [2.928, 9.649, 10.419], [7.734, 7.048, 6.033], [8.636, 5.782, 15.216], [8.317, 3.22, 10.657], [7.583, 4.527, 11.258], [7.616, 7.066, 13.228], [2.256, 5.706, 12.513], [1.327, 1.192, 10.387], [10.331, 5.324, 7.645], [4.628, 2.189, 10.491], [0.949, 5.109, 10.082], [8.832, 2.418, 9.362], [3.429, 4.461, 10.573], [3.7, 4.014, 5.966], [5.946, 8.748, 9.206], [5.269, 2.324, 18.974], [1.816, 7.314, 21.27], [5.313, 0.631, 22.798], [0.065, 0.944, 20.972], [5.312, 3.438, 22.736], [0.019, 2.382, 17.22], [8.816, 2.064, 21.265], [5.513, 0.976, 17.459], [7.188, 10.382, 17.125], [1.813, 0.631, 22.793], [3.487, 3.734, 18.573], [1.893, 0.396, 15.355], [5.317, 8.691, 22.744], [5.316, 7.315, 21.275], [0.129, 5.336, 17.189], [10.453, 10.352, 16.987], [3.566, 9.98, 22.369], [1.762, 7.562, 19.134], [0.067, 9.982, 22.368], [7.211, 2.461, 17.049], [3.565, 0.945, 20.978], [8.816, 5.878, 22.795], [5.311, 5.877, 22.798], [7.069, 8.723, 20.793], [1.722, 1.097, 17.459], [0.065, 6.197, 20.976], [8.826, 1.124, 17.488], [5.343, 7.526, 19.148], [1.814, 5.878, 22.791], [3.565, 6.198, 20.975], [1.812, 3.438, 22.731], [7.065, 6.199, 20.983], [5.254, 1.52, 15.545], [3.559, 3.468, 20.78], [0.063, 4.727, 22.36], [1.743, 10.085, 18.861], [0.065, 8.718, 20.79], [8.789, 4.814, 18.805], [0.073, 3.818, 18.648], [3.561, 4.728, 22.362], [5.314, 2.063, 21.269], [8.75, 2.305, 19.139], [6.13, 5.033, 14.725], [7.067, 9.981, 22.374], [3.556, 5.236, 17.074], [1.814, 2.063, 21.262], [7.156, 8.917, 18.632], [1.818, 8.689, 22.739], [8.814, 3.439, 22.734], [0.06, 3.469, 20.777], [1.884, 6.383, 17.497], [5.286, 6.333, 17.526], [0.044, 8.949, 18.663], [5.436, 10.004, 18.932], [7.063, 3.472, 20.783], [7.065, 0.949, 20.984], [8.817, 8.69, 22.747], [1.79, 7.686, 14.484], [8.56, 1.53, 14.567], [7.063, 4.728, 22.367], [7.025, 3.731, 18.674], [3.605, 9.078, 18.689], [8.914, 7.55, 18.961], [8.82, 0.632, 22.795], [8.674, 6.184, 17.215], [1.841, 2.334, 19.134], [3.589, 7.736, 17.205], [7.019, 7.592, 17.116], [5.226, 4.834, 18.937], [3.574, 8.721, 20.788], [1.849, 4.887, 18.94], [8.816, 7.317, 21.275], [0.742, 9.24, 15.296], [0.519, 7.494, 12.249], [0.417, 7.895, 16.882], [0.101, 1.239, 12.765], [6.757, 2.831, 14.639], [9.091, 7.333, 11.908], [8.874, 10.128, 18.938], [2.987, 2.657, 16.844], [3.372, 1.938, 14.796], [6.943, 5.13, 17.221], [3.636, 0.169, 17.364]]}, "structure_after_r2SCAN": {"cell_angstrom": [10.5, 10.5, 28.0], "elements": "O O O O O Si O Si O O O O Si O Si O Si O Si O O O O Si O Si Si Si O Si O O O Si O Si Si O Si Si O O Si O O Si O Si O O O O O O O Si Si O O O O Si O O O O O O Si O O Si O Hf O O O O Hf Hf O O Hf O O Hf O O Hf O Hf O O O O O Hf O Hf O O O O O O O Hf O O O Hf Hf Hf O O Hf O Hf Hf O O O Hf Hf Hf O O O O O O Hf Hf Hf O O Hf O O O O O O Hf Zr O O O Dy Zr O O Dy O O", "tags": "00010111010101100110000000010110111000000010110111001100010111111011110112222121121122112121222212112222122121122112121222111122211211121111121211111111111", "positions_angstrom": [[1.98, 3.914, 7.962], [7.871, 2.614, 8.08], [5.545, 5.747, 6.584], [5.081, 8.145, 10.434], [4.013, 0.08, 6.004], [1.392, 1.685, 11.884], [6.096, 4.574, 10.547], [2.023, 4.509, 11.21], [9.98, 6.447, 5.202], [9.581, 9.277, 13.774], [4.756, 4.007, 8.351], [8.176, 0.322, 12.177], [0.583, 4.335, 8.691], [7.002, 9.762, 9.871], [4.08, 8.998, 11.38], [0.914, 9.46, 8.941], [7.845, 2.907, 6.465], [1.217, 3.288, 11.916], [2.019, -0.012, 9.5], [8.814, 4.104, 5.944], [8.344, 1.584, 5.629], [6.611, 7.559, 8.261], [1.002, 4.284, 5.548], [5.262, 9.753, 6.62], [1.362, 9.98, 6.428], [8.335, 0.04, 6.152], [10.143, 5.045, 6.042], [9.33, 0.335, 13.349], [5.351, 8.254, 5.996], [7.356, 5.876, 13.92], [7.39, 4.472, 12.896], [2.798, 0.661, 8.255], [8.567, 5.843, 11.016], [8.332, 10.211, 10.667], [2.959, 1.444, 12.371], [9.176, 7.733, 5.84], [5.084, 4.227, 6.782], [10.095, 8.07, 7.137], [2.203, 3.553, 6.374], [0.196, 9.522, 7.493], [6.27, 3.27, 6.214], [4.989, 9.603, 8.207], [4.597, 1.484, 11.856], [9.394, 0.018, 7.407], [8.995, 0.905, 9.823], [4.861, 3.712, 9.938], [2.123, 1.965, 6.069], [2.279, 6.968, 13.023], [9.235, 8.881, 10.827], [5.26, 2.234, 13.075], [6.756, 10.362, 6.491], [8.835, 9.25, 5.223], [3.406, 8.047, 12.5], [4.824, 10.332, 12.006], [10.26, 2.956, 8.864], [2.582, 0.539, 6.656], [6.294, 7.138, 6.714], [2.92, 9.59, 10.454], [7.734, 7.048, 6.033], [8.825, 5.818, 14.616], [8.3, 3.242, 10.667], [7.582, 4.575, 11.262], [7.476, 7.24, 13.017], [2.462, 5.55, 12.348], [1.358, 1.168, 10.364], [10.331, 5.324, 7.645], [4.948, 2.1, 10.387], [0.998, 5.074, 10.074], [8.827, 2.431, 9.375], [3.417, 4.095, 10.547], [3.7, 4.014, 5.966], [5.957, 8.737, 9.198], [5.492, 1.677, 18.482], [2.101, 6.646, 20.708], [5.598, -0.037, 22.235], [0.35, 0.277, 20.409], [5.597, 2.77, 22.173], [0.321, 1.682, 16.693], [9.102, 1.396, 20.703], [5.804, 0.283, 17.014], [7.464, 9.661, 16.642], [2.098, -0.036, 22.23], [3.796, 3.074, 17.979], [2.004, -0.46, 14.838], [5.602, 8.024, 22.181], [5.602, 6.647, 20.712], [0.416, 4.596, 16.528], [10.681, 9.672, 16.504], [3.852, 9.312, 21.807], [2.03, 6.882, 18.495], [0.352, 9.314, 21.805], [7.406, 1.719, 16.715], [3.85, 0.278, 20.415], [9.101, 5.211, 22.233], [5.596, 5.21, 22.235], [7.355, 8.055, 20.23], [1.979, 0.402, 16.943], [0.35, 5.53, 20.413], [9.079, 0.454, 16.975], [5.618, 6.885, 18.559], [2.099, 5.21, 22.228], [3.85, 5.53, 20.413], [2.097, 2.771, 22.168], [7.35, 5.531, 20.42], [5.813, 0.751, 15.054], [3.844, 2.8, 20.218], [0.348, 4.06, 21.797], [2.047, 9.396, 18.28], [0.35, 8.051, 20.227], [9.08, 4.224, 18.251], [0.356, 3.151, 18.082], [3.846, 4.06, 21.799], [5.599, 1.396, 20.706], [9.093, 1.696, 18.594], [5.957, 5.689, 14.69], [7.352, 9.313, 21.811], [3.793, 4.517, 16.439], [2.099, 1.395, 20.699], [7.403, 8.226, 18.143], [2.104, 8.022, 22.176], [9.099, 2.772, 22.172], [0.345, 2.801, 20.214], [2.168, 5.698, 16.816], [5.563, 5.698, 16.729], [0.278, 8.28, 18.164], [5.675, 9.356, 18.45], [7.348, 2.804, 20.22], [7.351, 0.281, 20.421], [9.102, 8.023, 22.185], [2.172, 6.994, 14.602], [8.789, 1.221, 14.566], [7.349, 4.061, 21.804], [7.347, 3.143, 18.13], [3.907, 8.349, 18.12], [9.183, 6.886, 18.501], [9.105, -0.036, 22.232], [9.069, 5.616, 16.675], [2.141, 1.671, 18.56], [3.924, 7.017, 16.654], [7.367, 6.85, 16.69], [5.59, 4.193, 18.172], [3.859, 8.054, 20.225], [2.13, 4.224, 18.306], [9.102, 6.65, 20.713], [0.723, 8.524, 14.845], [0.756, 7.468, 12.697], [0.29, 7.16, 16.397], [0.262, 0.95, 12.76], [7.015, 2.56, 14.642], [9.232, 7.417, 12.108], [9.141, 9.483, 18.457], [3.36, 1.881, 16.285], [3.837, 0.768, 14.483], [7.409, 4.214, 16.314], [3.95, -0.574, 16.654]]}, "notes_on_the_results": {"known_limit": "Where our DFT code holds a lanthanide's 4f shell in the core, it uses pslibrary's PAW files with an added f projector. That projector was set by agreement with VASP, so a repeat in VASP isn't wholly independent. "}, "run_times": ["melt and quench of 2 cells with the learned potential PET-MAD, 64 runs (155 atoms): 1,913 to 5,503 s each on 4 vCPUs (AMD EPYC, Intel Xeon).", "r²SCAN relaxation in our DFT code, 128 runs (155 atoms): 96 to 713 s each on 16 vCPUs (AMD EPYC, Intel Xeon).", "HSE06 single point in our DFT code, 4 runs (155 atoms): 552 to 812 s each on 16 vCPUs (AMD EPYC)."]}